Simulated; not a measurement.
{"defect": "interstitial H", "place": "2.5 Å into the GaN from interface 1, the Ga face, (0001), of GaN under HfO₂", "stack": "HfO₂ on GaN(0001)", "series": ["interstitial H in a stack of HfO₂ on GaN(0001), by its depth at interface 1, the Ga face, (0001), of GaN under HfO₂"], "model": "The clean cell has 263 atoms and is 11.5 × 11.5 Å in the plane. It repeats 13 Å of GaN and 10 Å of amorphous HfO₂, with no vacuum. The cell is a periodic stack of 13 Å of GaN(0001), at its own r²SCAN lattice in the plane, and 10 Å of amorphous HfO₂, of about 9.7 g/cm³. The channel's two faces have 14 Ga–O, 12 N–Hf, 3 N–H and 1 Ga–H bonds. The film has just enough oxygen to close every shell. The learned potentials NEP89 and PET-MAD melted the film and cooled it over about 110 ps, with restraints that kept the faces' chosen bonds, the layers and a small dipole, and kept it from crystallising. It was chosen from several such quenches for a clean gap and a weak field in the channel, in r²SCAN. r²SCAN made and undid 12 defects in it, to let it settle, and relaxed its atoms and its period. A real interface has many local structures, and this is only one model.", "method": "Plane-wave PAW DFT in our DFT code, with waves that fade out about a cutoff of 510 eV and end at 561, the one k-point (¼, ¼, ¼) and 0.01 eV of Gaussian smearing. The meta-GGA r²SCAN and the screened hybrid HSE06 each relaxed all the atoms, at a fixed lattice. The learned potential PET-MAD, which knows no charge, relaxed 70 starts near this site and proposed 31 forms. Rough neutral single points, and then the relaxed states' orbitals, suggested which charges could be stable with the Fermi level between about -0.2 and 3.5 eV on HSE06's scale below. No charge past ±4 was tried, nor past ±2 in a cell that differs from the clean one only by an O atom or an added H. r²SCAN relaxed the likeliest forms, and some that were built by rule, with the charge +1, 0 or −1. In each charge that it held, it also relaxed any new form among the lowest two that another learned potential found from those forms and 32 or more distortions. That search had two rounds, whose starts and forms are counted together, repeats included. The second had more and other distortions, and handed up to twice as many forms to r²SCAN. HSE06 relaxed the lowest of them and further starts, with the charge +1, 0 or −1. Each charge's lowest state was then solved again, in every functional, with a free spin and a search for lower electronic states. A charge counts only if it stays at the defect. Its periodic images are removed by this study's own solution of Komsa and Pasquarello's model, with a Gaussian charge and a fitted dipole between layers of calculated permittivity, lined up at the far atoms. As a check, HSE06 relaxed each state again in a cell of twice the area, without that search. A layer's band edges are calculated apart, in the same functional on a k-mesh, and lined up by the potential at its inner atoms. They are the bulk material's, and lack a thin layer's confinement, though a monolayer's are those of the lone sheet. A crystal's have r²SCAN's shift from spin–orbit coupling, which nothing else has, and a glass's lie in the tails of its bands. No energy has vibrations or temperature.", "known_errors": "Against 10 measured levels of dangling bonds at Si and SiC under SiO₂, HSE06 was 0.58 eV off on average (28% of the gap). That failed our check, as it did no better between like cases than predicting no change. On Si its +1/0 levels were on average 0.31 eV too low (28%), and its 0/−1 levels 0.13 eV too high (12%). On SiC those of a C adatom over a second-layer C, which may not be the measured centre, were 2.01 eV too high (62%). On the hollow site, which was tried afterwards, its +1/0 level was 0.43 eV too low (13%), and its 0/−1 level 0.92 eV too high (28%). Against 46 measured levels of main-group defects in bulk crystals, placed in the middle of such stacks' channels, HSE06 gave a value for 43, and was 0.13 eV off on average (7% of the gap). That missed our marks, but beat predicting no change between like cases. Against 24 measured levels of transition metals placed likewise, HSE06 was 0.18 eV off on average (13% of the gap). That passed our check. Against 9 measured levels in insulators, which are less surely assigned, HSE06 gave a value for 7, and was 0.54 eV off on average (8% of the insulator's calculated gap), mostly too low. That missed our marks, but beat predicting no change between like cases. Against 36 measured valence offsets at insulators, HSE06 was 0.73 eV off on average (36% of their size), mostly too low. That missed our marks, but beat predicting no change between like cases. HSE06's isotropic hyperfine couplings were a median of 22% from 9 measured ones. That missed our marks, but beat predicting no change between like cases. This stack's HSE06 barrier for holes from GaN into amorphous HfO₂, at its (0001) face, is 0.45 eV (75%) over the median of 5 laboratories' measurements, which span 1.1 eV. This stack's HSE06 barrier for holes from GaN into amorphous HfO₂, at its (000-1) face, is 0.71 eV (51%) under one laboratory's measurement. A 4×4 k-mesh moved r²SCAN's formation energies of seven defects by up to 0.03 eV (about 1%) in a stack on Si that is 12 Å wide, and a Si vacancy's by 0.18 eV (about 5%) in one of 11 Å. The search for forms had one round unless the method says two, and it can miss a lower one, above all in a glass. After one round, a harder search put some charge over 0.1 eV lower in r²SCAN in 18 of 70 random defects, by 0.55 eV on average (19% of those formation energies) and up to 1.3. After two, a third round did so in 8 of 50 others, by 0.47 eV on average (23% of those formation energies) and up to 1.0. A state with fewer than two unpaired electrons had our DFT code's light search for lower electronic states, and its standard one lowered none of 180 such states. In 139 defects, VASP's r²SCAN levels on the same structures differed by 0.02 eV on average (0.8% of the first layer's HSE06 gap).", "notes": ["In charge +1 the atoms ended in different forms in HSE06 and r²SCAN, so part of their difference is one of structure.", "At a level outside the gap of GaN, one of the two charges would in time give its carrier to those bands. It stays at the defect here, since this thin cell's gap is wider or its own atoms hold it."], "conventions": "Edges, levels and orbitals count from each functional's own valence edge of GaN, where that layer comes nearest to the defect. A formation energy has the Fermi level there, and exchanges atoms with H₂ molecules. Atoms keep their numbers in the clean stack. The near atoms' places count from the defect's centre, with z across the layers. Each is at its periodic image nearest that, so a bond may cross the cell's edge. An IAO charge is an atom's charge in our DFT code's intrinsic atomic orbitals. A distortion includes any shift of whole layers against each other, which so small a cell can exaggerate.", "band_edges_eV": {"HSE06": {"GaN": {"valence": 0.0, "conduction": 3.21}, "amorphous HfO₂": {"valence": -1.08, "conduction": 4.48}}, "HISS": {"GaN": {"valence": 0.0, "conduction": 4.06}, "amorphous HfO₂": {"valence": -1.26, "conduction": 5.09}}, "TASK": {"GaN": {"valence": 0.0, "conduction": 3.11}, "amorphous HfO₂": {"valence": -0.95, "conduction": 4.37}}, "r²SCAN": {"GaN": {"valence": 0.0, "conduction": 2.36}, "amorphous HfO₂": {"valence": -0.87, "conduction": 3.58}}, "G₀W₀ from HSE06, in the bulk crystal, on HSE06's scale, with no like correction to the defect's levels": {"known_error": "G₀W₀'s edges aren't shown to be better than the hybrids'.", "GaN": {"valence": -0.8, "conduction": 3.11}}}, "lowest held charges as the Fermi level rises through the gap of GaN": {"HSE06": ["+1", "−1"], "HISS": ["+1", "−1"], "TASK": ["+1", "−1"], "r²SCAN": ["+1", "−1"]}, "charge_transition_levels": [{"charges": "+1/0", "eV": {"HSE06": 3.79, "HISS": 4.34, "TASK": 3.46, "r²SCAN": 3.11}, "against GaN": {"over the conduction edge": ["HSE06", "HISS", "TASK", "r²SCAN"]}, "in_HSE06": {"both_charges_can_be_the_lowest": false, "mass_weighted_distortion_angstrom_root_u": 3.3, "note": "The two charges differ in their bonds, so the distortion and any relaxation energy include that rebonding, which may have a barrier.", "from the edges of GaN, eV": {"over_valence": 3.79, "under_conduction": -0.58}, "from the edges of amorphous HfO₂, eV": {"over_valence": 4.87, "under_conduction": 0.68}, "at the fixed atoms of charge 0": {"vertical_level_eV": -0.01, "relaxation_energy_eV": 3.8}, "eV in a cell of twice the area": 3.79}}, {"charges": "+1/−1", "eV": {"HSE06": 2.85, "HISS": 3.34, "TASK": 2.4, "r²SCAN": 2.24}, "against GaN": {"in the gap": ["HSE06", "HISS", "TASK", "r²SCAN"]}, "in_HSE06": {"both_charges_can_be_the_lowest": true, "mass_weighted_distortion_angstrom_root_u": 4.6, "note": "The two charges differ in their bonds, so the distortion and any relaxation energy include that rebonding, which may have a barrier.", "from the edges of GaN, eV": {"over_valence": 2.85, "under_conduction": 0.36}, "from the edges of amorphous HfO₂, eV": {"over_valence": 3.92, "under_conduction": 1.63}, "eV in a cell of twice the area": 2.84}}, {"charges": "0/−1", "eV": {"HSE06": 1.9, "HISS": 2.34, "TASK": 1.35, "r²SCAN": 1.36}, "against GaN": {"in the gap": ["HSE06", "HISS", "TASK", "r²SCAN"]}, "in_HSE06": {"both_charges_can_be_the_lowest": false, "mass_weighted_distortion_angstrom_root_u": 2.3, "from the edges of GaN, eV": {"over_valence": 1.9, "under_conduction": 1.31}, "from the edges of amorphous HfO₂, eV": {"over_valence": 2.98, "under_conduction": 2.58}, "at the fixed atoms of charge 0": {"vertical_level_eV": 3.07, "relaxation_energy_eV": 1.17}, "at the fixed atoms of charge −1": {"vertical_level_eV": 0.96, "relaxation_energy_eV": 0.94}, "eV in a cell of twice the area": 1.89}}], "U = E(q+1) + E(q−1) − 2E(q), in eV, by q": {"0": {"HSE06": -1.89, "HISS": -1.99, "TASK": -2.12, "r²SCAN": -1.75}}, "charge_states": [{"in_HSE06": {"atoms": [{"bonds_angstrom": {}}]}}], "agreement_of_the_functionals": {"formation_energies_of_one_sign": "3 of 3"}, "run_times": ["r²SCAN relaxation in our DFT code, 25 runs (263 to 264 atoms): 159 to 735 s each on 16 vCPUs (AMD EPYC, Intel Xeon, Intel Xeon 6975P-C, Intel Xeon Platinum 8488C).", "search of the defect's forms with the learned potential PET-MAD, 2 runs (264 atoms): 309 to 569 s each on 16 vCPUs (AMD EPYC).", "r²SCAN single point with a search for lower states in our DFT code, 4 runs (263 to 264 atoms): 164 to 222 s each on 32 vCPUs (AMD EPYC).", "r²SCAN rough single points on the proposed forms in our DFT code, 8 runs (264 atoms): 159 to 362 s each on 16 vCPUs (AMD EPYC, Intel Xeon).", "relaxations with a learned potential, and not DFT, 6 runs (264 atoms): 8 to 16 s each on one shared H100.", "HSE06 relaxation in our DFT code, 2 runs (263 to 526 atoms): 33 to 49 s each on one H200.", "HSE06 single point with a search for lower states in our DFT code, 4 runs (263 to 264 atoms): 1,140 to 1,649 s each on 32 vCPUs (AMD EPYC, Intel Xeon).", "HSE06 relaxation in our DFT code, 4 runs (264 atoms): 338 to 771 s each on 32 vCPUs (AMD EPYC, Intel Xeon).", "HISS single point with a search for lower states in our DFT code, 3 runs (264 atoms): 76 to 80 s each on one H100.", "HISS single point with a search for lower states in our DFT code (263 atoms): 1,463 s on 32 vCPUs (AMD EPYC).", "TASK single point with a search for lower states in our DFT code, 3 runs (264 atoms): 18 to 19 s each on one H100.", "TASK single point with a search for lower states in our DFT code (263 atoms): 170 s on 32 vCPUs (AMD EPYC).", "HSE06 single point with a search for lower states in our DFT code, 3 runs (264 atoms): 54 to 70 s each on one H100.", "HSE06 relaxation in our DFT code, 3 runs (527 atoms): 66 to 112 s each on one H100."]}